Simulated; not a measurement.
{"property": "capture of carriers at a defect's level", "host": "silicon", "formula": "Si", "space_group": "Fd-3m", "defect": "As on a site of Si next to an interstitial N", "symbol": "As_Si–N_i", "level": "(+1/0)", "series": ["Capture at the levels of As_Si–N_i in silicon", "Capture at the (+1/0) level of As_Si in silicon, alone and with a neighbouring defect", "Capture at the (+1/0) level of N_i in silicon, alone and with a neighbouring defect"], "method": "Every value is calculated by DFT, and not measured, in our plane-wave PAW DFT code. Each is under its method's name: the screened hybrid HSE06; DD-r²SCAN, which is r²SCAN with a share of 1/ε∞ = 0.089 of unscreened exact exchange; the middle-range hybrid HISS; or plain r²SCAN, whose gap is too narrow. The cell has 216 sites, on r²SCAN's lattice, with a shifted 2×2×2 k-mesh and smooth cutoffs centred on 480 eV (HSE06 and HISS) and 510 eV (DD-r²SCAN and r²SCAN). Each charge's start came from a search of many sites, shapes and spins in r²SCAN and HSE06, on an earlier build. HSE06 relaxed those starts. To find two states that a downhill path joins, one charge's structure is then given the other charge and relaxed. Each method relaxed both states at those spins, and followed each along the line through the minima, with closed shells kept unpolarised. Lower electronic states were searched for at both minima's structures, and not at the other points. The points take a looser SCF tolerance than the default, which moved a test's energy by under 0.2 meV. Where the carrier leaves its orbital on the defect, the difference of the two curves is extended as a straight line. Levels have Kumagai and Oba's correction (Phys. Rev. B 89, 195205), and count from that method's own band edges. Cross-sections follow Alkauskas, Yan and Van de Walle (Phys. Rev. B 90, 075202), on each method's anharmonic curves. All take HSE06's electron–phonon coupling with the bands within 26 meV of the edge, uncorrected for the cell's charge, and a point charge's Sommerfeld factor at HSE06's harmonic mean mass. That analysis is by our own code. There is no spin–orbit coupling, dispersion term, vibrational entropy or narrowing of the gap by vibrations.", "lab_check": {"result": "This kind missed most of the marks that were set before it was compared with measurements. Only its levels passed. The figures are HSE06's, mostly for Si, Ge and GaN, and no gate oxide or silicon nitride was checked.", "levels": "Passed in HSE06 and DD-r²SCAN, and missed in the other two. 55 of 57 were found, and missed by 0.13 eV on average (10% of the gap), and by up to 0.67. DD-r²SCAN's missed by 0.13, HISS's by 0.18 and r²SCAN's by 0.28. Differences within a host missed by 0.14 eV, which is 90% of their mean size, though those over 0.2 eV had the right sign in 93% of pairs. The only three in oxides (Ga₂O₃ and ZnO) were all about 0.4 eV too shallow (34 to 71% of their depth). HSE06's gaps of GaN and AlN are 8% too narrow, and the other hybrids' 5 to 16% too wide. Oxides' gaps may be further off.", "relaxation_energies": "Missed. 20 were too large by 0.17 eV on average (53% of the measured mean), as an offset and not a factor, and the other hybrids' were larger still. In GaN about 0.07 eV of that comes from how the measured ones are defined. Changes within a host were good to 28%, and those over 0.1 eV had the right sign in 96% of pairs. Ten phonon energies were 37% too low, largely as they leave out the ions beyond the cell.", "light": "Missed. All 16 energies were too low, by 0.45 eV on average (17%; DD-r²SCAN's missed by 12% and HISS's by 11%) and by up to 1.3 in ZnO, though changes over 0.2 eV within a host all had the right sign. Ten widths in GaN were within 11% on average, but their order was unreliable.", "cross_sections": "Missed badly. 30 of 44 got a value. The 16 that release under three times their relaxation energy were off by a median factor of 10, and by up to 10⁵. The other 14 were off by a median factor of about 6,000, and by up to 10¹⁰ or more, nearly all too low, as were all 7 at attractive centres.", "barriers": "Missed. The cross-sections' own had a value for only 11, which missed by 0.02 eV on average, or as much as their size. Of the 16 classical barriers on the curves, 8 were under 0.1 eV, and the rest were 0.12 to 2.3 eV. So a high barrier or a small cross-section here doesn't show that the real capture is slow."}, "known_error": "A random sample, of 69 levels of 25 defects, was repeated in HSE06 in a cell about twice as large, at one k-point. In gaps over 2 eV the levels moved by 0.3% of the gap on average, the relaxation energies by 1.5% of their mean and the barriers by 5% of theirs. In narrower gaps those were 1.3%, 7% and 27%, the last mostly in a few cases. Cross-sections typically moved under twofold, but at worst by over 10⁵ (in Ge). By the later, fuller set of those repeats, about one in nine distances between the minima, and one in seven Huang–Rhys factors, moved by 10% or more. Searching 26 crossings in all coordinates changed their barriers by about 20% of their mean, and lowered 5 by over 0.1 eV. In a small cell, VASP's HSE06 repeated 172 sums of the two relaxation energies to 0.3% of their mean in the wider gaps, and to 0.5% in the narrower. In one more it ended in another electronic state, and was 55% higher. A barrier that rests on an extended curve is rough. Searching 61 defects again, with three times the random moves, found a lower state at 7 of their 183 stable charges (4%).", "definitions": "Q is the mass-weighted distance along the straight line from the higher charge's minimum (x = 0) to the lower's (x = 1). A charge's relaxation energy is its energy at the other's structure above its own minimum. Its phonon energy is from the cell's curvature along Q about that minimum, and its Huang–Rhys factor counts the phonons in its relaxation. A barrier on the curves is the least classical energy at which the two states meet, with the carrier at its band's edge. Tunnelling or a crossing off the line can make a real activation energy far lower, and a repulsive centre's field adds to it. Marcus's is (released − λ)²/4λ, for the mean relaxation energy λ, where the two are within twofold. A capture is inverted if it releases more than the final charge's relaxation energy. Light's energies are vertical ones, between the level and that band's edge. They're given where they lie in the gap and both charges keep the carrier on the defect, and don't show that it glows. A width is at half height, for a Gaussian. It takes one vibration along the line for all those in the cell, and so is narrower than they would give wherever soft and stiff ones both take part. A cross-section is for direct capture by many phonons alone, into one final structure, and is the coefficient over √(3kT/m), with the density-of-states mass. It leaves out capture through excited or hydrogen-like states, other vibrations, Auger capture and light, so a real one can be far larger. The carrier is taken to be in its band, though many oxides trap holes by themselves. A host's atom between the sites, with an empty site beside it, has sometimes just swung aside by about 1 Å, with its bonds whole. A small v is a vacancy.", "notes_with_values_in_HSE06_unless_they_name_another_method": ["Some of these results are doubtful; see the notes after them."], "band_gap_eV": {"HSE06": 1.14, "DD-r²SCAN": 1.15, "HISS": 1.42, "r²SCAN": 0.77}, "level_above_valence_band_eV": {"HSE06": 0.09, "DD-r²SCAN": 0.09, "HISS": 0.25, "r²SCAN": -0.1}, "distance_between_the_minima_u½Å": {"HSE06": 2.5, "DD-r²SCAN": 2.34, "HISS": 2.58, "r²SCAN": 2.23}, "longest_move_of_an_atom_Å": {"HSE06": 0.18, "DD-r²SCAN": 0.16, "HISS": 0.19, "r²SCAN": 0.15}, "states": [{"charge": 1, "net_spin_μB": 1, "structure_in_HSE06": "One N lies between the sites, with 3 Si at 1.72 to 1.76 Å. One As lies on a 4-fold site of Si, with 4 Si at 2.43 to 2.67 Å. Those two atoms are 4.01 Å apart.", "relaxation_is_a_rough_one_from_an_extended_curve_in": "HSE06, DD-r²SCAN and r²SCAN", "relaxation_energy_eV": {"HSE06": 0.32, "DD-r²SCAN": 0.29, "HISS": 0.38, "r²SCAN": 0.24}, "phonon_energy_meV": {"HSE06": 17, "DD-r²SCAN": 19, "HISS": 17, "r²SCAN": 18}, "Huang_Rhys_factor": {"HSE06": 19.0, "DD-r²SCAN": 16.0, "HISS": 23.0, "r²SCAN": 13.0}}, {"charge": 0, "net_spin_μB": 0, "structure_in_HSE06": "One N lies between the sites, with 3 Si at 1.71 to 1.79 Å. One As lies on a 4-fold site of Si, with 4 Si at 2.38 to 2.78 Å. Those two atoms are 4.31 Å apart. Of the host's other atoms, these have drawn apart: Si–Si from 2.36 to 3.11 Å.", "relaxation_energy_eV": {"HSE06": 0.46, "DD-r²SCAN": 0.44, "HISS": 0.55, "r²SCAN": 0.38}, "phonon_energy_meV": {"HSE06": 30, "DD-r²SCAN": 31, "HISS": 32, "r²SCAN": 30}, "Huang_Rhys_factor": {"HSE06": 15.0, "DD-r²SCAN": 14.0, "HISS": 17.0, "r²SCAN": 12.0}}], "electron_capture": {"reaction": "As_Si–N_i(+1) + e⁻ → As_Si–N_i(0)", "centre": "attractive", "energy_released_eV": {"HSE06": 1.05, "DD-r²SCAN": 1.06, "HISS": 1.18, "r²SCAN": 0.87}, "barrier_rests_on_an_extended_curve_in": "HSE06, DD-r²SCAN, HISS and r²SCAN", "barrier_on_the_curves_eV": {"HSE06": "0.1 to 0.2, by where the extension begins", "DD-r²SCAN": "0.1 to 0.3, by where the extension begins", "HISS": "0.1 to 0.2, by where the extension begins", "r²SCAN": "0.1 to 0.2, by where the extension begins"}, "Marcus's_barrier_eV": {"HSE06": 0.29, "DD-r²SCAN": 0.34, "HISS": 0.27, "r²SCAN": 0.26}, "emitted_light_eV": {"HSE06": 0.6, "DD-r²SCAN": 0.63, "HISS": 0.63, "r²SCAN": 0.5}, "its_width_at_0_K_eV": {"HSE06": 0.23, "DD-r²SCAN": 0.23, "HISS": 0.26, "r²SCAN": 0.21}, "no_cross_section": "The curves give none."}, "hole_capture": {"reaction": "As_Si–N_i(0) + h⁺ → As_Si–N_i(+1)", "centre": "neutral", "energy_released_eV": {"HSE06": 0.09, "DD-r²SCAN": 0.09, "HISS": 0.25, "r²SCAN": -0.1}, "barrier_on_the_curves_eV": {"HSE06": 0.05, "DD-r²SCAN": 0.05, "HISS": 0.02, "r²SCAN": 0.14}, "Marcus's_barrier_eV": {"HSE06": 0.06, "DD-r²SCAN": 0.05, "HISS": 0.03, "r²SCAN": 0.14}, "absorbed_light_that_frees_the_carrier_eV": {"HSE06": 0.55, "DD-r²SCAN": 0.52, "HISS": 0.79, "r²SCAN": 0.28}, "direct_multiphonon_cross_section_at_300_K_cm²": {"HSE06": 2.4e-15, "DD-r²SCAN": 2.6e-15, "HISS": 1.4e-14, "r²SCAN": 2.9e-17}, "its_range_among_the_hybrids_in_decades": 0.8, "in_HSE06": {"coupling_eV_per_u½Å": 0.026, "coupling_taken_at": "As_Si–N_i(+1)", "Sommerfeld_factor_at_300_K": 1.0, "coefficient_at_300_K_cm³_per_s": 3.7e-08, "cross_section_cm²": {"150 K": 8.9e-16, "450 K": 3.1e-15}, "its_activation_energy_near_300_K_eV": 0.02}}, "agreement_between_methods": {"the_level_lies": {"in the gap's lower half": "HSE06, DD-r²SCAN and HISS", "outside the gap": "r²SCAN"}, "the_electron's_capture_is": {"inverted": "HSE06, DD-r²SCAN, HISS and r²SCAN"}, "the_hole's_capture_is": {"not inverted": "HSE06, DD-r²SCAN, HISS and r²SCAN"}, "range_of_λ_among_the_hybrids_as_percent_of_its_mean": 25}, "atoms_in_HSE06": {"orbital_that_takes_the_carrier": "By Löwdin's projections at x = 0.5 and one k-point, which can make like atoms differ, it has 28% on Si1 (mostly p), 16% on As1 (mostly p), 10% on Si3 (mostly p), 8% on Si6 (mostly p) and 6% on N1 (mostly p), and 6% on the half of the atoms that is furthest from the defect.", "bonds_and_near_distances_that_change_most_Å_from_+1_to_0": ["Si1–Si3 2.507 → 2.244", "Si3–As1 2.672 → 2.776", "Si6–As1 2.459 → 2.380", "Si2–N1 1.753 → 1.709", "Si3–N1 1.759 → 1.793", "Si7–Si6 2.363 → 2.330"], "columns": "atom | place at x = 0, in Å from the defect's middle | move to x = 1, in Å | moments at x = 0 and 1, in μB", "nearest_atoms": ["As1 | -1.37 1.37 0.52 | -0.10 0.10 -0.06 | 0.12 0.00", "N1 | 1.37 -1.37 -0.52 | 0.12 -0.12 -0.04 | 0.07 0.00", "Si1 | 1.08 -1.08 1.14 | -0.04 0.04 -0.09 | 0.29 0.00", "Si2 | 2.55 -2.55 -1.05 | 0.09 -0.09 -0.03 | 0.03 0.00", "Si3 | 0.18 -0.17 -1.01 | 0.07 -0.07 0.13 | 0.09 0.00", "Si4 | -0.09 2.84 1.97 | -0.06 0.00 -0.03 | 0.01 0.00", "Si5 | -2.84 0.09 1.97 | 0.00 0.06 -0.03 | 0.01 0.00", "Si6 | -2.85 2.85 -0.78 | -0.07 0.07 0.03 | 0.07 0.00", "Si7 | -4.20 4.20 0.60 | -0.06 0.06 0.01 | 0.02 0.00"]}, "curves_in_HSE06": {"columns": "x | Q in u½Å | the cell's energy in eV above its own minimum, of As_Si–N_i(+1) | of As_Si–N_i(0). Brackets mark a point that the curve leaves out, as one charge's electrons are changing their state there or before it, and a dash one that wasn't obtained.", "points": ["-3.47 | -8.67 | 2.594 | –", "-2.76 | -6.89 | 1.429 | –", "-2.24 | -5.61 | 0.827 | (1.710)", "-0.74 | -1.84 | 0.075 | 0.918", "0.00 | 0.00 | 0.000 | 0.457", "0.25 | 0.62 | 0.015 | 0.289", "0.50 | 1.25 | 0.068 | 0.143", "0.75 | 1.87 | 0.163 | 0.039", "1.00 | 2.50 | (0.286) | 0.000", "1.48 | 3.70 | (0.516) | 0.190", "1.84 | 4.58 | – | 0.639", "2.19 | 5.46 | – | 1.438", "2.53 | 6.31 | – | 2.643"]}, "host_crystal": {"primitive_cell_Å": ["0.0000 2.7221 -2.7221", "-2.7221 -2.7221 0.0000", "0.0000 2.7221 2.7221"], "supercell_matrix": [[-3, -6, -3], [-3, 0, 3], [-3, 0, -3]], "nearest_image_Å": 16.3, "means_over_directions_in_HSE06": {"optical_permittivity": 11.22, "static_permittivity": 11.2}, "masses_of_one_band_and_valley_in_HSE06": {"electron": {"density_of_states": 0.32, "harmonic_mean": 0.26}, "hole": {"density_of_states": 0.57, "harmonic_mean": 0.22}}}, "notes_on_the_results": {"notes_with_values_in_HSE06_unless_they_name_another_method": ["As_Si–N_i(+1) is never the lowest charge (a negative U), by at least 0.07 eV: +2 and 0 are equal at 0.16 eV from the valence band's edge.", "When the lowest As_Si–N_i(+1) was given an electron, it relaxed to a state 0.26 eV above the lowest As_Si–N_i(0).", "In r²SCAN the level lies outside the gap, so one of the two charges would give up its carrier to a band.", "In r²SCAN the range of the electron's barrier includes an extension from a point at which two orbitals seem to mix, which tends to be too high."]}, "run_times": ["HSE06 relaxation and search for lower electronic states in our DFT code, 4 runs (217 atoms): 47 to 86 s each on one H100.", "HSE06 in our DFT code: both charges' relaxations, the points of both curves, and the searches for lower electronic states (217 atoms): 593 s on one H100.", "HSE06 relaxation of the perfect supercell, and band edges in the primitive cell, in our DFT code (216 atoms): 28 s on one H200.", "HSE06 electron–phonon couplings with the band edges in our DFT code (217 atoms): 387 s on one H100.", "DD-r²SCAN in our DFT code: both charges' relaxations, the points of both curves, and the searches for lower electronic states (217 atoms): 837 s on one H100.", "DD-r²SCAN relaxation of the perfect supercell, and band edges in the primitive cell, in our DFT code (216 atoms): 21 s on one H200.", "HISS in our DFT code: both charges' relaxations, the points of both curves, and the searches for lower electronic states (217 atoms): 598 s on one H100.", "HISS relaxation of the perfect supercell, and band edges in the primitive cell, in our DFT code (216 atoms): 29 s on one H200.", "r²SCAN in our DFT code: both charges' relaxations, the points of both curves, and the searches for lower electronic states (217 atoms): 5,628 s on 32 vCPUs (Intel Xeon).", "r²SCAN relaxation of the perfect supercell, and band edges in the primitive cell, in our DFT code (216 atoms): 48 s on 32 vCPUs (AMD EPYC)."]}